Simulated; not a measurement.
{"formula": "LiMgRhF6", "space_group": "P4_2nm", "property": "band gap", "method": {"name": "HSE06, without phonons or spin–orbit coupling, but for the values that name the coupling", "program": "dft", "known_error": "In our tests on 13 compounds of Ru, Rh or Os without moments, to which it gave under 2.3 eV, HSE06's gap was always wider than the measured one, by 0.35 eV on average."}, "notes": ["If this gap lies between the filled and the empty d levels of Rh, excitations within that shell can absorb light far below it."], "structure": {"cell": {"a": 4.637, "c": 9.144}, "sites": [["Li", "2a", 0, 0, 0], ["Mg", "2a", 0, 0, 0.3309], ["Rh", "2a", 0, 0, 0.6664], ["F", "4c", 0.1943, 0.1943, 0.4995], ["F", "4c", 0.1978, 0.1978, 0.1674], ["F", "4c", 0.1976, 0.1976, 0.8311]], "relaxed_in": "r²SCAN", "starting_structure": "a calculated one from the Alexandria database"}, "values": {"band_gap_eV": 4.53, "gap_type": "indirect, but nearly direct", "valence_top_at": "Γ", "conduction_bottom_at": "A", "least_direct_gap_eV": 4.54, "least_direct_gap_at": "A", "band_gap_with_spin_orbit_eV": 4.46}, "ground_state": {"method": "r²SCAN", "program": "dft", "energy_above_hull_meV_per_atom": 0, "band_gap_eV": 2.59, "magnetic_order": "none"}, "notes_on_the_results": {"notes": ["The gap with spin–orbit coupling is HSE06's, less the 0.07 eV that the coupling takes from the gap in r²SCAN on this structure."]}, "run_times": {"this_property": ["HSE06 single point with band energies (18 atoms, 75 k-points, bands at 6 k-points): 21 s on 16 vCPUs (AMD EPYC).", "r²SCAN+SOC single point with band energies (18 atoms, 75 k-points, with a search for the band edges over many further k-points): 28 s on 16 vCPUs (AMD EPYC).", "Together these used 13 vCPU-minutes.", "Of these, the runs added for a study of the band edges with spin–orbit coupling (methods run: r²SCAN+SOC) used 7.5 vCPU-minutes.", "A calculation may also rest on runs that weren't added for it."]}}